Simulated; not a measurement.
{"formula": "TaRuRhAl", "space_group": "F-43m", "property": "optical response and colour of a metal", "method": {"name": "r²SCAN", "program": "dft", "known_error": "In our tests on 21 metals, its reflectance near 633 nm missed the measured one by 4 percentage points in the median, but by 19 to 28 in copper, TiN and AuAl₂, and in an earlier test by 38 in VN."}, "notes": ["The spectrum is that of independent particles, without local fields or spin–orbit coupling. The free electrons' damping isn't calculated, but taken as 0.1 eV. The transitions between bands are smeared by 0.1 eV, and their lifetimes, which would smooth peaks and dips, are left out.", "A reflectance is a flat surface's at normal incidence, and the colour is that of its mirror reflection in daylight. They and ε are means over polarisations. The film is free-standing and has that mean ε, and the sunlight is AM1.5G. The sphere is far smaller than the wavelength, and a value for a range is a mean over photon energy.", "These are the figures of the magnetic order that is given, and can change much with that order. The plasma energy and colour can be far off if the moments are false.", "The lowest plasmon is taken as the first energy at which ε₁ rises through zero with an ε₂ under 2, or under 5 if that zero is sharp. The strongest peak of energy loss can lie far higher. Over 8 eV ε₁ often grazes zero, so the plasmon can be many eV wide, and another zero could have counted. Its energy hasn't been tested against measurement.", "The remaining notes are on the crystal's structure and ground state.", "The magnetic orders were compared without spin–orbit coupling, which is strong on Rh, and can change which is lowest."], "caution": "The crystal's structure or ground state is in some doubt; see the notes after the results.", "structure": {"cell": {"a": 6.175}, "sites": [["Ta", "4a", 0, 0, 0], ["Ru", "4c", 0.25, 0.25, 0.25], ["Rh", "4d", 0.75, 0.75, 0.75], ["Al", "4b", 0.5, 0.5, 0.5]], "relaxed_in": "r²SCAN", "starting_structure": "a calculated one from the Alexandria database"}, "values": {"unscreened_plasma_energy_of_free_electrons_eV": 3.49, "lowest_plasmon_eV": 19.38, "interband_onset_eV": null, "reflectance_percent": {"450 nm": 45, "550 nm": 47, "633 nm": 46, "650 nm": 46}, "permittivity_at_633_nm": {"ε1": 19, "ε2": 15}, "interband_ε2": {"0.5 eV": 39, "0.75 eV": 23, "1 eV": 15, "1.25 eV": 8.7, "1.5 eV": 8.6, "2 eV": 16, "3 eV": 21, "5 eV": 12}, "colour_CIELAB": {"L*": 74, "a*": -1, "b*": 1, "C*": 1}, "sunlight_absorbed_by_an_opaque_piece_percent": 53, "daylight_through_a_10_nm_film_percent": 23, "absorption_of_a_small_sphere_in_water_um2_per_um3": {"400 to 700 nm": 6.5, "700 to 1350 nm": 5.2}, "mean_interband_ε2_from_800_to_2500_nm": 17}, "ground_state": {"method": "r²SCAN", "program": "dft", "energy_above_hull_meV_per_atom": 100, "magnetic_order": "ferromagnetic", "kind_of_order_is_decided_in_this_method": false}, "notes_on_the_results": {"notes": ["The mean ε₁ first rises through zero at 1.06 eV, but with an ε₂ of 14 that is too damped to count as a plasmon. The lowest zero that is sharp, or has little loss, is the plasmon at 19.38 eV.", "Up to 8 eV, the mean ε₂ of the transitions between bands has a local peak of 31 at 3.4 eV. It is already over 1 at 0.3 eV, the lowest energy that is looked at, so no onset is given. A clear window, in which it stays under 1 just above the plasmon, is looked for only where the plasmon lies under 5 eV.", "Between 0.5 and 5 eV, a small sphere of it in water absorbs with its most prominent peak at 1.11 eV, where its cross-section for each volume is 8.4 μm² per μm³ and ε is 2.0 + 12i. By 5 eV that cross-section has risen further, to 43. The sphere's plasmon needs ε₁ near −3.5 and a small ε₂.", "The remaining notes are on the crystal's structure and ground state.", "The search of magnetic orders also led to another form, with space group I-4m2 and 14.68 Å³ per atom, which is 26 meV per atom lower, and which the energy above the hull doesn't count.", "The magnetic order is undecided, since the lowest states are too close to rank with confidence. DFT often gives a metal weak moments that the real one lacks, so this one's may not be real."]}, "run_times": {"this_property": ["r²SCAN single point with independent-particle optics (4 atoms, 16×16×16 k-mesh, 61 bands, k·p interpolation between the k-points, spin-polarised): 68 s on 4 vCPUs (AMD EPYC)."]}}